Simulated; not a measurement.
{"formula": "Sb2Te3", "space_group": "R-3m", "property": "point defect", "of": {"defect": "interstitial Fe"}, "method": {"name": "DD-RSH-CAM supercell at one k-point, with the atoms relaxed from where r²SCAN+rVV10 left them after a search in PBEsol, and corrected for its size, with r²SCAN+rVV10's changes of energy in a larger supercell of 95 atoms", "program": "VASP 6.6.1, with our DFT code for the band gap and the permittivities, and pydefect 0.10.1 for the correction", "known_error": "Only four levels of V to Ni in semiconductors were checked, which were 0.5 eV from measured ones on average and up to 1.2; those tests had no larger supercell and no relaxation in the hybrid. This method failed a later check on impurities of many sorts, though it would have passed without the cases in Ge. It missed 6 of 24 measured levels, and we allowed at most a fifth. With each missed one put at a band edge, it was off by 19% of the gap on average, and a guess of mid-gap by 28%. That leaves out 82 more, which it hadn't settled or hadn't been run for. Of the 17 in hosts other than Ge it missed 3, and was off by 14%, against that guess's 25%."}, "notes": ["Those differ slightly, which adds to the error of any difference between the runs, and can by itself fail a check.", "Only its likeliest places were calculated, so a lower one may have been missed.", "The remaining notes are on the crystal's structure and ground state.", "The ground state's two gaps alone don't show whether spin–orbit coupling has inverted the bands.", "Without spin–orbit coupling, a narrow gap in r²SCAN+rVV10 of a compound of Sb, Te, Hg or Tl can be too wide as well as too narrow.", "With spin–orbit coupling a gap in r²SCAN+rVV10 is usually too narrow, unless the bands are inverted, so it needn't be nearer the real one than the gap without."], "caution": "Some of these results are doubtful; see the notes after them.", "values": {"stable_charges": null, "transition_levels": null}, "structure": {"cell": {"a": 4.284, "c": 30.999}, "sites": [["Sb", "6c", 0, 0, 0.3971], ["Te", "3a", 0, 0, 0], ["Te", "6c", 0, 0, 0.2148]], "relaxed_in": "r²SCAN+rVV10", "starting_structure": "a measured one from the Crystallography Open Database"}, "ground_state": {"method": "r²SCAN+rVV10", "program": "our DFT code", "energy_above_hull_meV_per_atom": 0, "magnetic_order": "none"}, "notes_on_the_results": {"notes": ["Charges from +4 to 0 were calculated, in a supercell of 50 atoms whose images lie 11.3 Å apart. There, at one mean-value k-point, away from Γ, VASP relaxed 38 defect structures with PBEsol, and then, with r²SCAN+rVV10, the best at each charge that the defect held. A relaxation stops, often at its first step in the second functional, once it is predicted to gain under 4 meV more in the first or 8 meV in the second, and that gain is counted. One that runs out of steps may have up to 50 meV left. The size correction (after Kumagai and Oba) uses a static permittivity of 26 to over 200 by axis, from our DFT code's perturbation theory with r²SCAN. That functional gives this crystal a direct gap of only 0.31 eV, so the permittivity is a rough one, from a coarse k-mesh that avoids the points of high symmetry.", "VASP then relaxed the perfect cell and four of the defect's structures in DD-RSH-CAM, on the same lattice but without dispersion forces. The perfect cell's atoms moved by up to 0.05 Å, which gained 0.08 eV, and the defect's structures were given the same moves beforehand. The valence-band top is the perfect cell's highest level, moved by r²SCAN's step from its k-point to the true top. The gap of 0.30 eV is DD-RSH-CAM's by our DFT code on r²SCAN's structure, plus the 0.01 eV by which relaxing widened it at the cell's k-point. These values leave out spin–orbit coupling, which narrows the ground state's gap by 0.20 eV. DD-RSH-CAM's share of exact exchange falls from 100% at short range to 3% at long range, which is the inverse of the crystal's electronic permittivity, and is half way between at 0.4 Å.", "With r²SCAN+rVV10, VASP also relaxed the states that are stable or nearly so in a larger supercell, of 95 atoms whose images lie 14.9 Å apart, and corrected them likewise. That changed their energies by +0.09 eV at +3, +0.04 eV at +2, +0.16 eV at +1 and +0.13 eV at 0. DD-RSH-CAM wasn't run in that cell, and its energies at those charges are given the same changes. A still larger cell might move a level by up to as much again, either way.", "Its levels in DD-RSH-CAM aren't settled, since not every run finished soundly.", "Counting from the valence-band top, the study from r²SCAN+rVV10's energies, in HSE06's gap of 0.4 eV, has (+2/+1) at 0.10 eV; (+1/0) at 0.37 eV. That puts (+2/+1) 0.33 eV and (+1/0) 0.06 eV below HSE06's conduction-band bottom.", "These further numbers aren't settled. By DD-RSH-CAM's own states, at +3, +2 and +1, the charge is +2 throughout the gap.", "This defect has settled charges or levels only in r²SCAN+rVV10, so no other functional confirms them.", "The remaining notes are on the crystal's structure and ground state.", "Learned potentials relaxed some other structures of this formula and put them higher, and DFT didn't calculate them, so one may still be lower."]}, "run_times": {"this_property": ["Our DFT code, r²SCAN DFPT permittivity and Born charges with their ground state (5 atoms, 338 k-points, further k-points of its own for the field's response): 1.8 min on 16 vCPUs (Intel Xeon).", "Our DFT code, RPA@r²SCAN dielectric matrix at one q-point with its ground state (5 atoms, 4 k-points, 685 empty bands, 150 eV screening cutoff): 7 s on 16 vCPUs (AMD EPYC).", "Our DFT code, DD-RSH-CAM single point (5 atoms, 100 k-points): 27 s on 16 vCPUs (AMD EPYC).", "Our DFT code, DD-RSH-CAM's screened stand-in single point with band energies, 4 runs (5 atoms, 100 k-points): from 44 s (bands at 3 k-points) to 89 s (bands at 8 k-points) on 16 vCPUs (AMD EPYC), summing to 3.9 min.", "Our DFT code, r²SCAN single point, 2 runs (5 atoms): 3 s (64 k-points) and 5 s (338 k-points) on 4 vCPUs (AMD EPYC 9R45).", "Our DFT code, r²SCAN single point with band energies (5 atoms, 169 k-points, bands at 88 k-points): 3 s on 16 vCPUs (Intel Xeon).", "Our DFT code, r²SCAN single point with band energies, 4 runs (5 atoms): from 3 s (121 k-points, bands at 4 k-points) to 5 s (169 k-points, bands at 23 k-points) on 4 vCPUs, summing to 16 s.", "Our DFT code, HSE06 single point with band energies (5 atoms, 100 k-points, bands at 8 k-points): 64 s on 16 vCPUs (AMD EPYC).", "Our DFT code, r²SCAN DFPT permittivity and Born charges with their ground state (5 atoms, 50 k-points): 73 s on 4 vCPUs (AMD EPYC).", "Our DFT code, r²SCAN DFPT Γ-point phonons with their ground state (5 atoms, 50 k-points): 2.5 min on 4 vCPUs (AMD EPYC).", "pydefect, finite-size charge corrections, 42 runs: 2 to 5 s each on 4 vCPUs (AMD EPYC), summing to 1.9 min.", "Its runs, timed or not, include those on the perfect crystal, and the semilocal search for the defect's structures."]}}